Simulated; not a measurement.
{"formula": "OsTe2", "space_group": "Pa-3", "property": "an insulator's gap by self-consistent GW, the same whatever the starting functional", "method": {"name": "QSGW, starting from the crystal as relaxed in HSE06", "program": "VASP 6.6.1; our DFT code", "as_run": ["QSGW, by VASP on top of our DFT code's G₀W₀, on the structure that HSE06 relaxed in our DFT code, without spin–orbit coupling or phonons. Starting from HSE06, the levels and orbitals are iterated in both G and the screening."], "by_quantity": ["band gap, least direct gap: QSGW"], "in_general": "Quasiparticle self-consistent GW iterates the levels and orbitals until they reproduce themselves, so it doesn't depend on the starting functional. Its screening lacks the attraction between electrons and holes and is too weak, so its gaps were 0.55 eV wider than measured ones on average over 154 crystals (Großmann and colleagues, 2025). Spin–orbit coupling and phonons, which both narrow gaps, are left out. Our DFT code calculates the first step and VASP the further cycles. Our own scripts extrapolate the first step in plane waves and k-points, add the cycles' change, corrected for their coarse mesh, and interpolate onto denser bands."}, "structure": {"cell": {"a": 6.398}, "sites": [["Os", "4a", 0, 0, 0], ["Te", "8c", 0.374, 0.374, 0.374]], "relaxed_in": "HSE06", "starting_structure": "a measured one from the Crystallography Open Database"}, "values": {"band_gap_by_QSGW_in_eV": 0.76, "least_direct_gap_by_QSGW_in_eV": 0.96}, "notes_on_the_results": {"notes": ["QSGW, by VASP on top of our DFT code's G₀W₀, on the structure that HSE06 relaxed in our DFT code, without spin–orbit coupling or phonons. Starting from HSE06, the levels and orbitals are iterated in both G and the screening.", "Band gap by QSGW: 0.76 eV, indirect, from a point near k = (0.36, 0, 0) to Γ. The least direct gap is 0.96 eV, at Γ. Here k is in the reciprocal axes of the conventional cell.", "Between the two edge states HSE06 gives a gap of 0.56 eV, one step of GW from it gives 0.45 and QSGW gives 0.76.", "Spin–orbit coupling on Os and Te can narrow the gap by tenths of an eV or more where their p or d states form a band edge, above all a degenerate one. It leaves r²SCAN with little or no gap, so its effect isn't estimated."], "on_the_method": {"caveats": ["The numerical error is about ±0.22 eV, its largest part from the wide broadening with which the cycles were run."], "uncertainty_of_the_calculation": {"band gap": "0.22 eV"}}}, "run_times": {"this_calculation": ["Our DFT code, G₀W₀@HSE06 quasiparticle energies with their ground state, 2 runs (12 atoms, 691 bands, 100 eV screening cutoff): 32 s (4 k-points) and 1.8 min (16 k-points) on 4 vCPUs (AMD EPYC).", "Our DFT code, G₀W₀@HSE06 quasiparticle energies with their ground state (12 atoms, 4×4×4 k-mesh, 691 bands, 100 eV screening cutoff): 56 s on 60 vCPUs (AMD EPYC).", "Our DFT code, G₀W₀@HSE06 quasiparticle energies with their ground state, 3 runs (12 atoms, 4 k-points): from 17 s (736 bands, 105 eV screening cutoff) to 2.5 min (2,589 bands, 260 eV screening cutoff) on 16 vCPUs, summing to 3.2 min.", "Our DFT code, r²SCAN single point with band energies, 3 runs (12 atoms, 5×5×5 k-mesh): from 6 s (bands at 6 k-points) to 17 s (bands at 36 k-points) on 4 vCPUs (AMD EPYC), summing to 29 s.", "Our DFT code, r²SCAN single point, 2 runs (12 atoms): 5 s (32 k-points) and 8 s (128 k-points) on 4 vCPUs (AMD EPYC).", "Our DFT code, r²SCAN+SOC single point with band energies (12 atoms, 54 k-points, with a search for the band edges over many further k-points): 8 s on 16 vCPUs (AMD EPYC)."]}}